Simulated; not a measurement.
{"formula": "Li3(N2H4)(BH4)3", "space_group": "P2_1", "property": "Pockels effect", "method": {"name": "r²SCAN perturbation theory for χ⁽²⁾, the Raman tensors, the Born charges and the vibrations at Γ, in a clamped cell at 0 K and at low optical frequency", "program": "The DFT code, with our own scripts for combining those by Veithen, Gonze and Ghosez's formula", "known_error": "In our tests of χ⁽²⁾, from which the electrons' part follows, on 17 crystals with gaps over 1.5 eV in r²SCAN, a main entry was typically 15% from the one measured with infrared light and at worst 3 times it, in NaNO₂, and small entries were far rougher."}, "notes": ["The electrons' response keeps r²SCAN's own gap, which is about 6.5 eV on its k-mesh, though a mesh can miss the band edges. The electrons' part of r doesn't rest on the vibrations, and is given for its own best directions.", "The groups that contain hydrogen are held in one orientation here. In a real crystal such groups often turn or are disordered, which can average their share of the effect away.", "Here x lies along a, and z is normal to a and b.", "The remaining notes are on the crystal's structure and ground state.", "The gap in r²SCAN is typically 20 to 30% too narrow, by our tests."], "caution": "The crystal's structure or ground state is in some doubt; see the notes after the results.", "structure": {"cell": {"a": 7.466, "b": 6.889, "c": 7.644, "beta": 92.42}, "sites": [["Li", "2a", 0.0859, 0, 0.3126], ["Li", "2a", 0.2965, 0.4988, 0.2072], ["Li", "2a", 0.3015, 0.2614, 0.7359], ["B", "2a", 0.1191, 0.3188, 0.4322], ["B", "2a", 0.1425, 0.471, 0.9206], ["B", "2a", 0.3855, 0.8592, 0.2595], ["N", "2a", 0.3001, 0.9724, 0.8049], ["N", "2a", 0.4538, 0.8698, 0.7402], ["H", "2a", 0.0085, 0.9045, 0.0859], ["H", "2a", 0.0299, 0.829, 0.5098], ["H", "2a", 0.1004, 0.2897, 0.2745], ["H", "2a", 0.148, 0.6114, 0.0161], ["H", "2a", 0.1881, 0.5246, 0.7761], ["H", "2a", 0.1863, 0.8953, 0.7751], ["H", "2a", 0.2044, 0.4662, 0.4595], ["H", "2a", 0.1994, 0.1799, 0.4984], ["H", "2a", 0.2434, 0.343, 0.9755], ["H", "2a", 0.2704, 0.7711, 0.3363], ["H", "2a", 0.3241, 1.0073, 0.1942], ["H", "2a", 0.3149, 0.9682, 0.9379], ["H", "2a", 0.4424, 0.7576, 0.1434], ["H", "2a", 0.4392, 0.8718, 0.6072], ["H", "2a", 0.4469, 0.7268, 0.7739], ["H", "2a", 0.5052, 0.9047, 0.365]], "relaxed_in": "r²SCAN", "starting_structure": "a measured one from the Crystallography Open Database"}, "values": {"largest_r_pm_per_V": null, "largest_n3r_pm_per_V": null, "largest_n3r_over_the_permittivity_along_the_field_pm_per_V": null, "largest_electrons_part_pm_per_V": 0.14, "refractive_indices_for_light_polarised": {"along b": 1.546, "at θ = 51° from z and φ = 0° from x": 1.559, "at θ = 39° from z and φ = 180° from x": 1.565}}, "ground_state": {"method": "r²SCAN", "program": "dft", "energy_above_hull_meV_per_atom": 94, "magnetic_order": "none"}, "notes_on_the_results": {"notes": ["No r is given. A vibration at Γ is imaginary, at 66i cm⁻¹, so in r²SCAN the crystal would distort, unless zero-point motion or heat holds it. The ions' response is given only at a minimum. That vibration's kinetic energy is 81% H. Moving the atoms along the vibration at 66i cm⁻¹ would lower the space group to P1.", "The remaining notes are on the crystal's structure and ground state.", "Its volume ends 6% smaller than in the measured structure from which it began, which is beyond the usual error."]}, "run_times": {"this_property": ["r²SCAN DFPT Raman tensors and χ⁽²⁾ with their ground state (48 atoms, 18 k-points, 3×3×3 k-mesh for the density and further k-points of its own for the field's response): 38 s on 16 vCPUs (AMD EPYC).", "r²SCAN DFPT Γ-point phonons, permittivity and Born charges with their ground state (48 atoms, 24 k-points, further k-points of its own for the field's response): 4.2 min on 16 vCPUs (Intel Xeon).", "Together these used 77 vCPU-minutes."]}}